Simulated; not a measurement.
{"formula": "Al2WO6", "space_group": "P-31m", "property": "Seebeck coefficient against doping and temperature", "of": {"carriers": "electrons"}, "method": {"name": "Boltzmann equation at a constant relaxation time, on r²SCAN's bands with spin–orbit coupling", "program": "The DFT code and BoltzTraP2 26.3.1", "known_error": "In our only tests with gaps over 1 eV in r²SCAN, on three oxides and TiCoSb, whose gaps reach 2.2 eV, it fell short of all 14 measured coefficients, typically by a third."}, "notes": ["BoltzTraP2 interpolated the bands from 217 k-points that symmetry leaves distinct, and misses further points near the edges by about 1 meV.", "Each mass is that of one parabolic band with as many electrons and the same conductivity or Seebeck coefficient.", "The values without an axis are for grains of all orientations side by side.", "While one sign of carrier conducts, the coefficient depends on how the relaxation time changes with energy, and not on its length. The second set of values has scattering in proportion to the density of states, which in doped crystals missed measurements by more, nearly always falling short, and sometimes had the wrong sign.", "Doping only moves the Fermi level in the static crystal's bands, which is crude at 10²¹ per cm³. Phonon drag and polarons are left out, and whether the crystal can be so doped or so heated isn't calculated.", "The remaining notes are on the crystal's structure and ground state.", "The gap in r²SCAN is typically 20 to 30% too narrow, by our tests."], "caution": "Some of these results are doubtful; see the notes after them.", "structure": {"cell": {"a": 4.755, "c": 4.274}, "sites": [["Al", "2c", "1/3", "2/3", 0], ["W", "1b", 0, 0, 0.5], ["O", "6k", 0.331, 0, 0.2405]], "relaxed_in": "r²SCAN", "starting_structure": "a calculated one, made by putting other elements into a structure from the Materials Project or the Crystallography Open Database and relaxing it with the learned potential PET-OMat"}, "values": {"net_doping_per_cm3": [1e+18, 1e+19, 1e+20, 1e+21], "seebeck_coefficient_microvolt_per_K": {"300 K": [-735, -537, -340, -154], "600 K": [-809, -611, -413, -217], "900 K": [-844, -645, -447, -249]}, "seebeck_coefficient_with_scattering_by_density_of_states_microvolt_per_K": {"300 K": [-686, -488, -293, -123], "600 K": [-776, -577, -380, -190], "900 K": [-818, -619, -421, -226]}, "seebeck_coefficient_by_axis_microvolt_per_K": {"a": {"300 K": [-746, -547, -350, -162], "600 K": [-820, -622, -423, -227], "900 K": [-852, -653, -455, -256]}, "c": {"300 K": [-720, -522, -326, -140], "600 K": [-790, -592, -394, -198], "900 K": [-827, -628, -430, -233]}}, "conductivity_over_relaxation_time_1e18_per_ohm_m_s": {"300 K": [0.0089, 0.089, 0.88, 8.6], "600 K": [0.0081, 0.081, 0.81, 7.9], "900 K": [0.0073, 0.073, 0.72, 7.1]}, "conductivity_over_relaxation_time_by_axis_1e18_per_ohm_m_s": {"a": {"300 K": [0.0079, 0.079, 0.79, 8.0], "600 K": [0.0079, 0.079, 0.79, 7.8], "900 K": [0.0074, 0.074, 0.74, 7.3]}, "c": {"300 K": [0.011, 0.11, 1.1, 9.7], "600 K": [0.0085, 0.085, 0.85, 7.9], "900 K": [0.007, 0.07, 0.7, 6.6]}}, "fermi_level_above_the_conduction_band_bottom_eV": {"300 K": [-0.16, -0.1, -0.04, 0.04], "600 K": [-0.37, -0.25, -0.13, 0.0], "900 K": [-0.6, -0.42, -0.24, -0.05]}, "conductivity_mass_in_electron_masses": {"300 K": [3.2, 3.2, 3.2, 3.3], "600 K": [3.5, 3.5, 3.5, 3.6], "900 K": [3.9, 3.9, 3.9, 4.0]}, "seebeck_mass_in_electron_masses": {"300 K": [6.5, 6.5, 6.5, 6.3], "600 K": [5.8, 5.8, 5.8, 5.6], "900 K": [5.0, 5.0, 5.0, 4.8]}, "highest_power_factor_over_relaxation_time_1e10_W_per_m_K2_s": {"300 K": 20, "600 K": 37, "900 K": 44}, "doping_at_that_power_factor_per_cm3": {"300 K": 1e+21, "600 K": 1e+21, "900 K": 1e+21}, "seebeck_coefficient_at_that_power_factor_microvolt_per_K": {"300 K": -154, "600 K": -217, "900 K": -249}, "gap_of_these_bands_eV": 2.72}, "ground_state": {"method": "r²SCAN", "program": "dft", "energy_above_hull_meV_per_atom": 35, "magnetic_order": "none"}, "notes_on_the_results": {"notes": ["The bands have a gap of 2.72 eV, against a gap of 2.82 eV without spin–orbit coupling.", "Within 0.3 eV of their bottom, the conduction bands have minima at a point near k = (0.67, −0.33, 0.38) (2 valleys) and at a point near k = (0.67, −0.33, 0.32) (2 valleys, 0.30 eV higher). Here k is in the reciprocal axes of the conventional cell. Valleys with a barrier of under 15 meV between them count as one.", "The highest power factor is sought among the dopings of 10¹⁷ to 10²¹ per cm³ that give the coefficient the carriers' own sign, and leave the Fermi level within 0.5 eV of the gap. At 300, 600 and 900 K it is still rising at one of those limits.", "The remaining notes are on the crystal's structure and ground state.", "Another structure of this formula, one from Alexandria in space group P4_2/mnm, lies 22 meV per atom below the crystal."]}, "run_times": {"this_property": ["r²SCAN+SOC single point with band energies, 3 runs (9 atoms, 150 k-points): from 5 s (bands at 29 k-points) to 12 s (bands at 158 k-points) on 16 vCPUs (AMD EPYC), summing to 25 s.", "BoltzTraP2, band interpolation and Boltzmann transport (9 atoms, 8 bands, 217 irreducible k-points): 10 s on 4 vCPUs (Intel Xeon).", "BoltzTraP2, band interpolation and search for valleys (9 atoms, 8 bands, 217 irreducible k-points): 5 s on 4 vCPUs (Intel Xeon).", "Together these used 7.7 vCPU-minutes."]}}